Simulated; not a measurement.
{"material": "amorphous SiO₂/largely crystalline HfO₂ with an oxide layer of 50% Gd and 50% La, at 10.9×10¹⁴ cations/cm²", "family": "thinner and thicker dipole layers between amorphous silica and largely crystalline hafnia", "design": {"dopant": "Gd", "codopant": "La", "share": 50, "cations": 12}, "added_cations_1e14_per_cm2": {"Gd": 5.44, "La": 5.44}, "method": "Learned potentials made this structure. NEP89 quenched the two films, and PET-MAD relaxed them, and then, with every mass set to 25 u, melted the middle of the stack at 5000 K, held it at 3200 K for 4.5 ps, cooled it to 1400 K in 9 ps and then to 100 K, and relaxed it. r²SCAN in VASP at 420 eV (PAW, Γ point, dipole correction) then relaxed it for up to 12 steps, towards 0.12 eV/Å. Atoms tagged 0 stayed where the potentials put them, and those tagged 2 moved as one body. A threshold shift is the vacuum step of a blank, which is the same stack with a layer of HfO₂, less this stack's. The learned potential is poor for open 4f shells, so it melted Y in place of Gd, and only the DFT relaxation tells the two apart. There Gd is trivalent, with its 4f electrons held in the core, so their levels are left out of the gap. Our DFT code has no PAW file of Eu, Gd or Yb with 4f in the core, so VASP calculated these cells. The undoped ones are our DFT code's. The blank's layer has as many cations as this one. What HSE06 adds to the blank is taken from a blank with eight. No cell was tested for whether bonds still join the silica to the hafnia.", "check_against_measurements": "At this dose the method failed its check. With La, Al and Y, mean shifts from the blank were 0.37 V off, where predicting no shift gives 0.29, though the three came out in the measured order. From the stack with no layer, which wasn't the check's zero, they were 0.20 V off. The measured values were interpolated or scaled from other doses, and the other elements and quantities are unchecked at this one. Measured with Gd alone, in other stacks: about −0.35 V from a cap of unknown dose, though +0.11 V without the gate's silicon overlayer (Caraveo-Frescas et al., Applied Physics Letters, 2012). Measured with La alone, in other stacks: −55 mV for each 10¹⁴/cm² (Suarez-Segovia et al., IEEE Electron Device Letters), and −0.35 V from a cap of unknown dose (Sato et al., VLSI Symposium 2008).", "limits": "There is no silicon channel, gate metal or fixed charge, and the layer was put at the interface by hand. The potentials have no explicit long-range electrostatics. PET-MAD's energies favour large dipoles more than r²SCAN's do, so it probably exaggerates differences between layers. The slab's free faces can set its gap. The melt's height is fixed by an assumed volume for each oxide, which the added thickness mostly repeats.", "note": "This is one small glass. Its step scatters from glass to glass by 0.6 to 1.2 V, depending on the layer, so only the mean of many is a prediction. A state's shares are of its weight inside VASP's PAW spheres, and another division would give other shares.", "zero_of_the_shifts": "The blank only adds HfO₂ to HfO₂, which should shift nothing, yet its vacuum step lies 0.41 ± 0.05 V from that of the stack with no layer, for an unknown cause. So the zero of these shifts is unsure by about that much, and those from the blank were mostly more negative than the measured ones.", "threshold_shift_of_all_cells_V": {"mean": -0.717, "standard_error": 0.077, "cells": 127, "mean_from_the_stack_with_no_layer": -0.307}, "r2SCAN": {"vacuum_step_hafnia_less_silica_eV": -0.843, "slab_gap_eV": 4.357, "highest_filled_state_shares": {"Si": 0.0, "O": 0.91, "Hf": 0.06, "La": 0.02, "Gd": 0.02}, "lowest_empty_state_shares": {"Si": 0.0, "O": 0.14, "Hf": 0.81, "La": 0.04, "Gd": 0.01}, "threshold_shift_V": -0.918, "largest_force_left_eV_per_angstrom": 0.93, "dopants": {"Gd": {"effective_coordination_number": 5.23, "oxygen_bond_angstrom": 2.294, "share_of_its_oxygens_on_Si": 0.37, "share_of_its_oxygens_on_Hf": 0.52}, "La": {"effective_coordination_number": 5.46, "oxygen_bond_angstrom": 2.452, "share_of_its_oxygens_on_Si": 0.34, "share_of_its_oxygens_on_Hf": 0.55}}, "Si_O_Si_bridges": 41, "oxygens_on_one_Si": 14, "O_O_bonds": 0}, "structure_from_the_learned_potentials": {"cell_angstrom": [10.5, 10.5, 31.0], "elements": "Si O O Si O O O O O O O O O O Si O O O O Si O Si O Si O O O Si O O Si O Si Si O O O O O Si O O Si Si Si Si Si O O O O O O Si Si O O O Si Si Si Si O O O O O O Si Si O O O O Hf O O Hf Hf O O Hf O O O O O Hf Hf O O Hf Hf O O Hf O O O O O Hf O O O Hf Hf Hf O O Hf O O O Hf O O O O O O O O Hf O Hf Hf Hf Hf O O O O O O O O Hf Hf Hf Hf O O O O O O La O O O La O O O O Gd O O La La O Gd Gd Gd O La O O O Gd Gd O La", "tags": "100111110011010010000000101011011001100100010100000110010011110011111001221221222221111112221121211121212221121212221122112211212111221212221111111111111111111111111111111111", "positions_angstrom": [[7.871, 7.756, 14.064], [6.033, 1.217, 6.317], [3.886, 8.082, 8.633], [10.463, 4.361, 16.18], [2.981, 2.053, 12.703], [1.089, 5.915, 11.835], [8.126, 9.568, 10.226], [6.986, 8.967, 14.73], [4.447, 2.524, 8.044], [1.002, 2.716, 5.28], [10.364, 3.373, 14.894], [9.998, 0.829, 9.751], [8.086, 0.843, 8.003], [1.697, 7.518, 9.796], [3.244, 1.565, 8.574], [6.092, 9.52, 7.849], [9.196, 4.894, 12.309], [9.304, 9.105, 8.052], [6.905, 5.936, 6.046], [1.547, 9.244, 5.884], [5.449, 5.414, 8.296], [9.769, 4.477, 8.513], [0.288, 3.91, 7.413], [2.596, 6.413, 6.007], [4.122, 9.77, 12.601], [10.462, 9.365, 5.605], [4.94, 1.499, 11.165], [6.982, 0.121, 7.02], [8.863, 4.637, 16.537], [7.186, 6.346, 14.551], [2.14, 1.703, 5.895], [8.442, 1.971, 11.55], [3.435, 8.189, 12.462], [4.805, 9.402, 8.82], [7.857, 9.764, 5.951], [9.022, 3.215, 9.235], [1.832, 8.473, 12.158], [8.753, 5.523, 7.823], [1.642, 5.239, 5.409], [3.604, 2.471, 11.294], [5.622, 3.816, 6.145], [9.032, 7.354, 5.988], [8.516, 5.862, 6.259], [5.288, 0.001, 11.61], [4.952, 2.414, 6.493], [8.759, 8.869, 11.554], [9.152, 8.893, 6.417], [4.192, 6.049, 5.988], [2.104, 0.169, 5.343], [2.278, 7.878, 5.302], [9.487, 4.816, 5.398], [2.7, 1.931, 10.027], [10.008, 7.981, 11.087], [5.515, 5.344, 6.66], [2.284, 7.912, 8.384], [5.326, 9.523, 10.333], [2.138, 6.531, 7.562], [2.01, 1.713, 7.531], [8.91, 10.348, 9.018], [0.988, 7.436, 11.242], [10.461, 4.787, 11.338], [9.604, 2.274, 10.428], [3.814, 0.082, 8.411], [1.738, 9.137, 7.488], [10.405, 5.286, 9.768], [9.199, 10.1, 12.526], [4.18, 7.271, 11.419], [0.274, 3.158, 11.171], [8.123, 0.816, 12.671], [0.465, 4.179, 5.823], [3.65, 2.209, 5.546], [8.165, 1.508, 14.104], [7.315, 10.151, 25.653], [2.067, 3.14, 25.671], [8.104, 8.51, 21.778], [2.067, 10.145, 25.658], [4.51, 6.637, 25.72], [1.638, 8.481, 21.5], [5.939, 3.14, 24.179], [9.754, 3.144, 25.716], [7.314, 3.148, 25.647], [0.694, 10.146, 24.187], [9.756, 6.648, 25.71], [2.817, 1.964, 15.706], [1.392, 5.425, 19.79], [8.605, 6.502, 21.705], [7.106, 2.224, 19.516], [4.312, 1.587, 17.021], [7.563, 4.76, 21.491], [2.067, 6.648, 25.669], [4.51, 3.135, 25.714], [0.696, 3.147, 24.196], [2.333, 5.114, 21.578], [3.359, 9.573, 21.541], [10.08, 4.895, 23.901], [5.276, 3.338, 19.792], [2.103, 8.393, 23.707], [3.002, 0.875, 18.485], [6.064, 6.815, 22.136], [0.906, 9.704, 16.957], [7.351, 8.395, 23.702], [10.08, 6.371, 20.204], [10.078, 8.396, 23.895], [10.397, 1.527, 19.674], [2.106, 4.898, 23.714], [8.609, 8.396, 25.284], [3.359, 1.388, 25.292], [6.86, 1.36, 21.449], [0.822, 6.568, 22.051], [7.353, 4.903, 23.698], [10.052, 1.576, 21.602], [4.51, 10.138, 25.717], [6.305, 4.974, 19.986], [9.756, 10.146, 25.71], [8.606, 1.395, 25.281], [7.35, 1.396, 23.695], [8.554, 0.098, 21.386], [0.619, 3.484, 17.396], [10.078, 1.399, 23.897], [4.823, 1.389, 23.896], [1.576, 8.633, 19.54], [4.993, 1.403, 20.567], [4.828, 4.892, 23.904], [3.359, 8.387, 25.292], [8.528, 2.82, 21.697], [4.894, 8.241, 21.299], [8.606, 4.895, 25.284], [2.965, 0.681, 14.178], [5.94, 10.141, 24.184], [9.024, 4.706, 19.938], [3.94, 4.008, 11.032], [8.064, 9.141, 17.462], [2.103, 1.4, 23.707], [4.827, 8.389, 23.902], [0.938, 3.079, 22.038], [7.316, 6.647, 25.663], [1.158, 0.135, 14.377], [0.697, 6.646, 24.192], [5.945, 6.642, 24.189], [3.362, 4.889, 25.297], [6.289, 8.697, 18.374], [0.808, 10.345, 22.052], [3.486, 3.753, 20.699], [5.459, 10.235, 17.418], [6.665, 0.12, 12.415], [7.01, 8.451, 20.178], [9.748, 7.143, 18.414], [2.503, 5.245, 17.79], [6.12, 9.923, 22.095], [3.004, 7.295, 16.806], [4.529, 8.291, 19.326], [9.929, 9.663, 18.8], [6.076, 3.232, 22.04], [0.804, 5.735, 16.077], [9.104, 1.291, 17.054], [7.82, 7.891, 12.43], [0.612, 1.383, 16.177], [6.28, 7.082, 17.263], [3.301, 7.55, 13.922], [1.218, 8.177, 15.208], [8.245, 3.959, 14.097], [3.298, 6.879, 21.478], [7.365, 0.385, 16.003], [4.147, 5.744, 9.914], [8.414, 6.851, 16.763], [9.93, 8.406, 20.861], [4.969, 7.826, 15.427], [9.336, 7.745, 14.811], [4.385, 3.385, 17.974], [5.878, 1.906, 15.852], [9.008, 2.921, 18.612], [2.952, 9.26, 18.015], [3.647, 9.86, 15.554], [2.814, 1.297, 21.006]]}, "structure_after_r2SCAN": {"cell_angstrom": [10.5, 10.5, 31.0], "elements": "Si O O Si O O O O O O O O O O Si O O O O Si O Si O Si O O O Si O O Si O Si Si O O O O O Si O O Si Si Si Si Si O O O O O O Si Si O O O Si Si Si Si O O O O O O Si Si O O O O Hf O O Hf Hf O O Hf O O O O O Hf Hf O O Hf Hf O O Hf O O O O O Hf O O O Hf Hf Hf O O Hf O O O Hf O O O O O O O O Hf O Hf Hf Hf Hf O O O O O O O O Hf Hf Hf Hf O O O O O O La O O O La O O O O Gd O O La La O Gd Gd Gd O La O O O Gd Gd O La", "tags": "100111110011010010000000101011011001100100010100000110010011110011111001221221222221111112221121211121212221121212221122112211212111221212221111111111111111111111111111111111", "positions_angstrom": [[8.183, 8.06, 14.297], [6.033, 1.217, 6.317], [3.886, 8.082, 8.633], [10.829, 4.809, 16.436], [3.184, 2.061, 12.708], [1.137, 5.903, 11.809], [8.237, 9.586, 10.296], [7.305, 9.281, 14.961], [4.447, 2.524, 8.044], [1.002, 2.716, 5.28], [10.68, 3.802, 15.183], [10.063, 0.846, 9.696], [8.086, 0.843, 8.003], [1.756, 7.545, 9.834], [3.244, 1.565, 8.574], [6.092, 9.52, 7.849], [9.26, 4.893, 12.431], [9.304, 9.105, 8.052], [6.905, 5.936, 6.046], [1.547, 9.244, 5.884], [5.449, 5.414, 8.296], [9.769, 4.477, 8.513], [0.288, 3.91, 7.413], [2.596, 6.413, 6.007], [4.271, 9.779, 12.644], [10.462, 9.365, 5.605], [5.028, 1.449, 11.055], [6.982, 0.121, 7.02], [9.257, 5.05, 16.938], [7.517, 6.652, 14.846], [2.14, 1.703, 5.895], [8.406, 1.984, 11.405], [3.629, 8.174, 12.591], [4.805, 9.402, 8.82], [7.857, 9.764, 5.951], [9.03, 3.199, 9.178], [2.021, 8.407, 12.276], [8.753, 5.523, 7.823], [1.642, 5.239, 5.409], [3.732, 2.447, 11.263], [5.622, 3.816, 6.145], [9.032, 7.354, 5.988], [8.516, 5.862, 6.259], [5.391, -0.014, 11.598], [4.952, 2.414, 6.493], [8.924, 9.018, 11.668], [9.152, 8.893, 6.417], [4.192, 6.049, 5.988], [2.104, 0.169, 5.343], [2.278, 7.878, 5.302], [9.487, 4.816, 5.398], [2.738, 1.954, 10.037], [10.177, 8.13, 11.215], [5.515, 5.344, 6.66], [2.284, 7.912, 8.384], [5.381, 9.496, 10.322], [2.138, 6.531, 7.562], [2.01, 1.713, 7.531], [8.939, 10.36, 9.027], [1.111, 7.46, 11.326], [10.458, 4.796, 11.377], [9.627, 2.284, 10.378], [3.814, 0.082, 8.411], [1.738, 9.137, 7.488], [10.355, 5.287, 9.795], [9.323, 10.322, 12.564], [4.327, 7.25, 11.513], [0.276, 3.17, 11.146], [8.173, 0.986, 12.66], [0.465, 4.179, 5.823], [3.65, 2.209, 5.546], [8.224, 1.783, 14.045], [7.672, 10.822, 25.907], [2.424, 3.811, 25.925], [8.426, 9.109, 22.017], [2.424, 10.815, 25.912], [4.867, 7.308, 25.974], [1.955, 9.151, 21.787], [6.296, 3.811, 24.433], [10.111, 3.815, 25.971], [7.671, 3.818, 25.901], [1.051, 10.816, 24.441], [10.113, 7.318, 25.964], [3.597, 2.333, 15.63], [1.739, 6.074, 20.101], [8.933, 7.111, 21.955], [7.408, 2.79, 19.775], [4.898, 2.23, 17.158], [7.952, 5.351, 21.745], [2.424, 7.318, 25.923], [4.867, 3.806, 25.968], [1.053, 3.817, 24.45], [2.698, 5.799, 21.859], [3.679, 10.272, 21.876], [10.436, 5.566, 24.155], [5.621, 3.967, 20.076], [2.46, 9.063, 23.961], [3.163, 1.544, 18.175], [6.451, 7.603, 22.376], [1.276, 10.042, 17.218], [7.708, 9.065, 23.956], [10.418, 6.959, 20.505], [10.435, 9.067, 24.149], [10.798, 2.112, 19.978], [2.463, 5.568, 23.968], [8.966, 9.066, 25.538], [3.716, 2.058, 25.546], [7.186, 1.975, 21.705], [1.175, 7.209, 22.324], [7.71, 5.573, 23.952], [10.371, 2.188, 21.887], [4.867, 10.808, 25.971], [6.689, 5.574, 20.266], [10.113, 10.816, 25.964], [8.963, 2.066, 25.535], [7.707, 2.066, 23.949], [8.888, 0.735, 21.712], [1.1, 3.998, 17.651], [10.435, 2.069, 24.151], [5.18, 2.059, 24.15], [2.005, 9.514, 19.869], [5.261, 2.053, 20.819], [5.185, 5.562, 24.158], [3.716, 9.058, 25.547], [8.85, 3.421, 21.91], [5.19, 8.958, 21.594], [8.963, 5.566, 25.538], [3.327, 0.872, 14.278], [6.297, 10.812, 24.438], [9.397, 5.285, 20.215], [4.105, 3.979, 11.036], [8.427, 9.646, 17.657], [2.46, 2.07, 23.961], [5.184, 9.06, 24.156], [1.268, 3.714, 22.312], [7.673, 7.317, 25.917], [1.519, 0.559, 14.73], [1.054, 7.316, 24.446], [6.302, 7.312, 24.444], [3.719, 5.559, 25.551], [6.655, 9.296, 18.577], [1.136, 10.998, 22.344], [3.812, 4.449, 20.901], [5.816, 10.843, 17.56], [6.747, 0.191, 12.44], [7.521, 9.191, 20.311], [10.142, 7.716, 18.715], [2.85, 5.706, 18.12], [6.452, 10.577, 22.338], [3.392, 7.684, 17.122], [4.935, 9.036, 19.624], [10.279, 10.21, 19.058], [6.421, 3.86, 22.286], [1.118, 6.217, 16.314], [9.666, 1.718, 17.314], [8.055, 8.077, 12.657], [1.376, 1.803, 16.7], [6.607, 7.647, 17.54], [3.586, 7.605, 14.084], [1.59, 8.532, 15.44], [8.474, 4.208, 14.474], [3.638, 7.564, 21.753], [7.919, 0.829, 16.192], [4.162, 5.758, 9.954], [8.778, 7.331, 17.054], [10.302, 9.007, 21.148], [5.302, 8.026, 15.586], [9.662, 8.112, 15.005], [4.796, 3.971, 18.217], [6.603, 2.588, 16.164], [9.34, 3.465, 18.837], [3.356, 9.794, 18.163], [3.916, 9.954, 15.58], [3.082, 1.948, 21.301]]}, "run_times": ["melt and quench of 2 cells with the learned potential PET-MAD, 64 runs (174 atoms): 2,532 to 4,941 s each on 4 vCPUs (AMD EPYC, Intel Xeon).", "r²SCAN relaxation in VASP, 127 runs (174 atoms): 2,236 to 8,205 s each on 16 vCPUs (AMD EPYC, Intel Xeon).", "HSE06 single point in VASP, 4 runs (174 atoms): 1,864 to 2,504 s each on 16 vCPUs (AMD EPYC, Intel Xeon)."]}